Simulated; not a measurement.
{"formula": "RbAgCaCl4", "space_group": "P2_1/m", "property": "Bader charges", "method": {"name": "r²SCAN+rVV10, with Bader's analysis of the density", "program": "our DFT code", "known_error": "In our tests on over 100 crystals, our DFT code's and VASP's mean charges of an element differed by 0.01 e in the median, and by about 0.3 e at most, in perchlorates, where our DFT code's match a calculation with all the electrons."}, "notes": ["A Bader charge is not an oxidation state: in a salt it's usually smaller, and in an alloy it also counts how the atoms share the space.", "Our own script averages the atoms' charges, and gives any maximum of the density on a bond between two like atoms of a non-metal or metalloid to those atoms.", "The remaining notes are on the crystal's structure and ground state.", "r²SCAN+rVV10 puts Cu's and Ag's filled d levels too high, so such a compound's gap is typically 1 to 2 eV too narrow, and can close."], "structure": {"cell": {"a": 6.835, "b": 6.89, "c": 8.274, "beta": 97.53}, "sites": [["Rb", "2e", 0.1854, 0.25, 0.0551], ["Ag", "2e", 0.3687, 0.25, 0.6803], ["Ca", "2e", 0.8219, 0.25, 0.5481], ["Cl", "2e", 0.4514, 0.25, 0.3914], ["Cl", "2e", 0.694, 0.25, 0.8584], ["Cl", "4f", 0.0917, 0.5068, 0.7052]], "relaxed_in": "r²SCAN+rVV10", "starting_structure": "a calculated one from the Alexandria database"}, "values": {"mean_charges_e": {"Rb": 0.87, "Ag": 0.53, "Ca": 1.61, "Cl": -0.75}, "mean_basin_volumes_Å3": {"Rb": 27.8, "Ag": 21.6, "Ca": 13.6, "Cl": 31.6}}, "ground_state": {"method": "r²SCAN+rVV10", "program": "our DFT code", "energy_above_hull_meV_per_atom": 70, "magnetic_order": "none"}, "run_times": {"this_property": ["Our DFT code, r²SCAN+rVV10 single point with Bader charges (14 atoms, 120 k-points): 23 s on 16 vCPUs (Intel Xeon)."]}}